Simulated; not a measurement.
{"formula": "AgCuIn2Te2Se2", "space_group": "C2", "property": "phonon spectrum", "method": {"name": "harmonic phonons by finite displacements in r²SCAN+rVV10", "program": "The DFT code for the forces and phonopy 4.13 for the dynamical matrices, with our own scripts for the force constants, their interpolation and the sums", "known_error": "In our tests of r²SCAN on insulators without moments, the highest optical frequency at Γ, without any longitudinal shift, was typically 1.3% from the measured one (91 crystals) and the entropy at 298 K 1.2% (62), with nine in ten within about 6 and 4%, but one soft polar mode was 30% too low. Those tests had phonopy's usual interpolation, and not this one, which hasn't been tested against measurement. It's least sure for the softest sound waves, which it can make too stiff or too soft, and so for the displacements, above all in layers, chains or molecules."}, "notes": ["The force constants are from frozen waves at 6 distinct wavevectors, on a superlattice that is at least 12 Å across.", "The band gap in r²SCAN+rVV10 is too small for Born charges, so the LO–TO splitting is left out near Γ, and the top of each band of modes may be too low. So may the highest frequency, and any gap between the bands may be too wide or not be real.", "The sums over the modes are given whether or not the crystal survives to each temperature, and leave out anharmonicity and thermal expansion.", "An instability between the calculated wavevectors could be missed, as could a weak one to a uniform strain.", "The Debye temperature is that of a Debye spectrum with the same mean frequency, and can lie far from the usual one, which rests on the sound waves.", "Wavevectors q are in the reciprocal axes of the conventional cell. After ≡ comes the shortest equivalent one.", "The values leave out spin–orbit coupling.", "The remaining notes are on the crystal's structure and ground state.", "The ground state's two gaps alone don't show whether spin–orbit coupling has inverted the bands.", "r²SCAN+rVV10 puts Cu's and Ag's filled d levels too high, so such a compound's gap is typically 0.6 to 1.1 eV too narrow, and can close.", "With spin–orbit coupling a gap in r²SCAN+rVV10 is usually too narrow, unless the bands are inverted, so it needn't be nearer the real one than the gap without."], "caution": "Some of these results are doubtful; see the notes after them.", "values": {"has_imaginary_modes": false, "highest_frequency_cm-1": 206, "optical_frequencies_at_gamma_cm-1": [35, 37, 50, 59, 62, 64, 114, 125, 129, 144, 146, 152, 153, 166, 168, 174, 179, 186, 188, 197, 197], "frequencies_at_zone_boundary_cm-1": {"q = (1, 0, 1/2)": [28, 30, 34, 36, 39, 40, 57, 59, 102, 106, 115, 119, 136, 154, 158, 160, 167, 171, 174, 178, 188, 189, 198, 199], "q = (1, 0, 0) ≡ (0, 1, 0)": [30, 32, 38, 41, 41, 44, 47, 53, 83, 91, 116, 130, 146, 154, 154, 161, 169, 171, 174, 183, 185, 190, 199, 206], "q = (0, 0, 1/2)": [30, 32, 32, 34, 36, 43, 56, 59, 103, 106, 110, 119, 146, 149, 154, 156, 171, 172, 174, 177, 185, 190, 197, 201], "q = (1/2, 1/2, 1/2)": [34, 36, 38, 46, 50, 53, 62, 62, 88, 96, 114, 119, 140, 145, 155, 159, 163, 169, 179, 182, 186, 195, 198, 204], "q = (1/2, 1/2, 0)": [34, 36, 38, 47, 50, 52, 61, 64, 90, 93, 114, 119, 139, 145, 153, 159, 166, 168, 178, 181, 188, 194, 199, 204]}, "dispersion_cm-1": {"(ζ, 0, 0)": {"ζ = 0": [0, 0, 0, 35, 37, 50, 59, 62, 64, 114, 125, 129, 144, 146, 152, 153, 166, 168, 174, 179, 186, 188, 197, 197], "ζ = 1/4*": [22, 25, 38, 40, 45, 50, 57, 61, 67, 113, 117, 127, 142, 146, 152, 157, 165, 170, 176, 181, 184, 192, 195, 201], "ζ = 1/2*": [34, 36, 37, 42, 50, 57, 60, 62, 85, 102, 107, 124, 139, 144, 154, 159, 167, 168, 178, 180, 188, 193, 199, 204], "ζ = 3/4*": [34, 35, 39, 43, 46, 50, 51, 56, 87, 96, 111, 126, 142, 147, 156, 160, 169, 173, 175, 180, 187, 194, 198, 204], "ζ = 1": [30, 32, 38, 41, 41, 44, 47, 53, 83, 91, 116, 130, 146, 154, 154, 161, 169, 171, 174, 183, 185, 190, 199, 206]}, "(0, ζ, 0)": {"ζ = 0": [0, 0, 0, 35, 37, 50, 59, 62, 64, 114, 125, 129, 144, 146, 152, 153, 166, 168, 174, 179, 186, 188, 197, 197], "ζ = 1/4*": [11, 12, 23, 35, 38, 49, 57, 60, 62, 114, 126, 126, 143, 147, 153, 155, 168, 169, 174, 180, 185, 188, 197, 198], "ζ = 1/2*": [21, 23, 36, 38, 43, 48, 53, 55, 59, 115, 117, 128, 143, 150, 153, 159, 169, 170, 174, 181, 185, 189, 198, 201], "ζ = 3/4*": [28, 30, 37, 38, 42, 48, 50, 54, 68, 104, 116, 129, 145, 152, 154, 161, 169, 171, 174, 182, 185, 190, 199, 205], "ζ = 1": [30, 32, 38, 41, 41, 44, 47, 53, 83, 91, 116, 130, 146, 154, 154, 161, 169, 171, 174, 183, 185, 190, 199, 206]}, "(0, 0, ζ)": {"ζ = 0": [0, 0, 0, 35, 37, 50, 59, 62, 64, 114, 125, 129, 144, 146, 152, 153, 166, 168, 174, 179, 186, 188, 197, 197], "ζ = 1/8*": [15, 16, 34, 35, 40, 50, 57, 61, 65, 112, 122, 128, 144, 145, 152, 154, 165, 171, 175, 181, 185, 188, 195, 200], "ζ = 1/4*": [25, 32, 35, 39, 46, 55, 60, 62, 64, 110, 118, 125, 143, 146, 153, 156, 165, 173, 175, 184, 184, 190, 194, 202], "ζ = 3/8*": [31, 33, 35, 38, 44, 46, 51, 62, 87, 109, 117, 119, 145, 147, 155, 156, 168, 173, 174, 181, 185, 190, 196, 202], "ζ = 1/2": [30, 32, 32, 34, 36, 43, 56, 59, 103, 106, 110, 119, 146, 149, 154, 156, 171, 172, 174, 177, 185, 190, 197, 201]}}, "density_of_states": {"bin_width_cm-1": 20, "percent_of_modes": [0, 14, 16, 4, 3, 10, 3, 15, 14, 16, 4]}, "mean_frequency_cm-1": 119, "mean_frequency_by_element_cm-1": {"Ag": 78, "Cu": 116, "In": 117, "Te": 114, "Se": 146}, "debye_temperature_of_the_mean_frequency_K": 228, "widest_gap_cm-1": 0, "zero_point_energy_meV_per_atom": 22.1, "vibrational_free_energy_meV_per_atom": {"50 K": 20, "100 K": 13, "200 K": -16, "298 K": -56, "600 K": -222, "1000 K": -503}, "vibrational_entropy_J_per_K_mol_atoms": {"50 K": 8.7, "100 K": 19.4, "200 K": 34.3, "298 K": 43.8, "600 K": 60.9, "1000 K": 73.6}, "isochoric_heat_capacity_J_per_K_mol_atoms": {"50 K": 11.6, "100 K": 19.1, "200 K": 23.2, "298 K": 24.1, "600 K": 24.7, "1000 K": 24.9}, "isochoric_specific_heat_at_298_K_J_per_g_K": 0.237, "mean_on_site_force_constant_N_per_m": {"Ag": 52, "Cu": 60, "In": 121, "Te": 121, "Se": 115}, "rms_displacement_along_one_axis_at_298_K_Å": {"Ag": 0.174, "Cu": 0.153, "In": 0.127, "Te": 0.124, "Se": 0.124}, "rms_displacement_along_one_axis_at_0_K_Å": {"Ag": 0.054, "Cu": 0.056, "In": 0.044, "Te": 0.042, "Se": 0.046}, "rms_displacement_by_axis_at_298_K_Å": {"Ag": {"a": 0.178, "b": 0.167, "c": 0.173}, "Cu": {"a": 0.156, "b": 0.149, "c": 0.151}, "In": {"a": 0.129, "b": 0.125, "c": 0.129}, "Te": {"a": 0.126, "b": 0.125, "c": 0.127}, "Se": {"a": 0.119, "b": 0.128, "c": 0.121}}}, "structure": {"cell": {"a": 8.601, "b": 12.203, "c": 6.131, "beta": 134.63}, "sites": [["Ag", "2a", 0, 0, 0], ["Cu", "2b", 0, 0.2774, 0.5], ["In", "2a", 0, 0.5085, 0], ["In", "2b", 0, 0.7693, 0.5], ["Te", "4c", 0.2244, 0.1469, 0.961], ["Se", "4c", 0.2337, 0.384, 0.4908]], "relaxed_in": "r²SCAN+rVV10", "starting_structure": "a calculated one from the Materials Project"}, "ground_state": {"method": "r²SCAN+rVV10", "program": "dft", "energy_above_hull_meV_per_atom": 26, "magnetic_order": "none"}, "notes_on_the_results": {"notes": ["For the interpolation, each force constant is shared among its pair's periodic images, with weights that fall as the seventh power of their distance, and the shares are then adjusted to meet Born and Huang's conditions of rotational invariance and zero stress. That leaves the modes at the superlattice's own wavevectors as they were calculated.", "With so small a gap the electrons are smeared by 0.15 eV, as a metal's are, which can put some of them across it.", "The zone's boundary is listed only where a wave doubles the cell. The softest mode there has 43% of its kinetic energy on Te, 39% on Ag and 14% on In, and moves the atoms mostly along a. Ag moves furthest.", "The spectrum has no gap wider than 6 cm⁻¹.", "The dispersion's lines are in the reciprocal axes of the conventional cell, and run from Γ up to the wave that doubles the primitive cell. A point with * is interpolated, which is least sure for the lowest branches, and can make a real mode imaginary, or an imaginary one real. Without the LO–TO splitting, its longitudinal modes may be too low at ζ = 0, and any interpolated point is less sure."]}, "run_times": {"this_property": ["r²SCAN+rVV10 single point, 117 runs: from 25 s (8 atoms, 384 k-points) to 1.8 min (16 atoms, 192 k-points) on 16 vCPUs, summing to 1.9 h.", "phonopy, phonon spectrum and thermal properties from given force constants (8 atoms): 1 s on 4 vCPUs (AMD EPYC).", "phonopy, phonon spectrum and thermal properties from given force constants (8 atoms): 2 s on 1 vCPU (Intel Xeon).", "phonopy, phonon density of states from given force constants (8 atoms): 1 s on 1 vCPU (Intel Xeon).", "phonopy, phonon dispersion from given force constants (8 atoms): 1 s on 1 vCPU (Intel Xeon).", "Together these used 30 vCPU-hours."]}}